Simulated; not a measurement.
{"formula": "SrAgBiSe3", "space_group": "P2_1/m", "property": "relaxed structure and formation energy", "method": {"name": "r²SCAN+rVV10", "program": "dft"}, "notes": ["A learned potential took the relaxation's first steps, and DFT finished it. No distortion of lower symmetry was looked for, except any that an order of spins or orbitals brings, so the crystal may be unstable against one.", "The values with spin–orbit coupling rest on a further run, with no atom moved. All the others leave it out. In our tests on four compounds of Pb, formation energies lay 0.12 eV per atom below measured enthalpies on average without the coupling, and 0.03 below with it.", "The hull is built from a list of measured and predicted phases of these elements, in the same method. Most of those were relaxed by a learned potential and then loosely by DFT, which in a few left the potential's cell as it was.", "In our tests the cohesive energies of 22 transition metals missed by 0.4 eV per atom on average, and a compound carries its elements' errors in proportion.", "Without spin–orbit coupling, which lowers free atoms of Tl, Pb, Bi and Po, the cohesive energy is too high.", "A label such as Se1 counts that element's sites, in the structure's order.", "Our list of phases has no other structure of this formula, so none was compared.", "r²SCAN+rVV10 puts Cu's and Ag's filled d levels too high, so such a compound's gap is typically 0.6 to 1.1 eV too narrow, and can close.", "With spin–orbit coupling a gap in r²SCAN+rVV10 is usually too narrow, so it needn't be nearer the real one than the gap without."], "structure": {"cell": {"a": 8.529, "b": 4.209, "c": 9.273, "beta": 103.56}, "sites": [["Ag", "2e", 0.0853, 0.25, 0.0844], ["Sr", "2e", 0.1922, 0.25, 0.746], ["Bi", "2e", 0.6749, 0.25, 0.6599], ["Se", "2e", 0.0954, 0.25, 0.3795], ["Se", "2e", 0.5682, 0.25, 0.34], ["Se", "2e", 0.7475, 0.25, 0.9915]], "relaxed_in": "r²SCAN+rVV10", "before_relaxation": {"source": "a calculated one from the Alexandria database", "space_group": "P2_1/m", "cell": {"a": 8.664, "b": 4.255, "c": 9.363, "beta": 102.87}, "sites": [["Ag", "2e", 0.0859, 0.25, 0.0863], ["Sr", "2e", 0.1881, 0.25, 0.7461], ["Bi", "2e", 0.6733, 0.25, 0.6597], ["Se", "2e", 0.0984, 0.25, 0.3813], ["Se", "2e", 0.5699, 0.25, 0.3416], ["Se", "2e", 0.7508, 0.25, 0.9927]]}}, "values": {"formation_energy_eV_per_atom": -0.985, "energy_above_hull_meV_per_atom": 31, "cohesive_energy_eV_per_atom": 3.61, "band_gap_eV": 1.19, "gap_is_direct": false, "least_direct_gap_eV": 1.26, "density_g_per_cm3": 6.58, "volume_Å3_per_atom": 26.97, "magnetic_order": "none", "formation_energy_with_spin_orbit_eV_per_atom": -0.934, "band_gap_with_spin_orbit_eV": 0.6, "least_direct_gap_with_spin_orbit_eV": 0.67, "dimensions_of_bonding": 3, "is_polar": false, "nearest_neighbours_Å": {"Ag–Se": 2.72, "Bi–Se": 2.89, "Sr–Se": 3.16}, "neighbours": {"Ag": "4 Se (1 at 2.72, 2 at 2.73 and 1 at 2.81 Å), 2 Ag at 2.82 Å, 2 Bi at 3.46 Å and 1 Sr at 3.47 Å [AgSe₄ tetrahedron, angles 96 to 119°]", "Sr": "7 Se at 3.16 to 3.30 Å and 1 Ag at 3.47 Å", "Bi": "6 Se at 2.89 to 2.99 Å and 2 Ag at 3.46 Å [BiSe₆ octahedron, angles 86 to 98°]", "Se1": "1 Ag at 2.72 Å, 2 Bi at 2.96 Å and 3 Sr (2 at 3.23 and 1 at 3.30 Å)", "Se2": "3 Bi (1 at 2.89 and 2 at 2.95 Å) and 2 Sr at 3.16 Å", "Se3": "3 Ag (2 at 2.73 and 1 at 2.81 Å), 1 Bi at 2.99 Å and 2 Sr at 3.17 Å"}, "lowest_mixture_of_other_formulas": [{"formula": "AgBiSe2", "space_group": "R-3m", "share_of_atoms": 0.667, "formation_energy_eV_per_atom": -0.33, "structure_is_from": "the Materials Project"}, {"formula": "SrSe", "space_group": "Fm-3m", "share_of_atoms": 0.333, "formation_energy_eV_per_atom": -2.388, "structure_is_from": "the Materials Project"}], "energy_above_that_mixture_meV_per_atom": 31}, "notes_on_the_results": {"notes": ["Through its 4 Se, Ag shares edges with 2 Ag, 3 Sr and 2 Bi, and corners with 2 Ag (Ag–Se–Ag 101°), 3 Sr and 1 Bi. Through its 7 Se, Sr shares faces with 2 Sr, edges with 3 Ag, 2 Sr and 4 Bi, and corners with 3 Ag and 6 Bi. Through its 6 Se, Bi shares edges with 2 Ag, 4 Sr and 4 Bi, and corners with 1 Ag and 6 Sr.", "The formation energy is relative to fcc Ag, fcc Sr (ferromagnetic in r²SCAN+rVV10, unlike the real metal; the moments lower that metal by about 8 meV per Sr atom), rhombohedral Bi and trigonal Se.", "No moments survive from a start with parallel spins.", "The band gap is indirect, from the zone-boundary point k = (0, 0, 0.5) to the zone-boundary point k = (0.5, 0, −0.5). The least direct gap lies at the zone-boundary point k = (0.5, 0, −0.5). Here k is in the reciprocal axes of the conventional cell."], "on_the_method": {"known_error": "On compounds with a large volume per atom in our tests, it missed measured formation enthalpies by 0.06 eV per atom and volumes by 1.7% on average. Its competing phases and elements may have used any of our builds. Put on one zero, their energies agreed within 0.13 meV per atom in nine of ten, but about one magnetic run in fifty ended in another state."}}, "run_times": {"relaxation_and_ground_state": ["The learned potential PET-MAD, first guess at the structure, which DFT may not use (12 atoms): 24 s on 4 vCPUs (AMD EPYC).", "r²SCAN+rVV10 single point, 2 runs (12 atoms): 11 s (24 k-points) and 23 s (30 k-points, spin-polarised) on 4 vCPUs (AMD EPYC).", "r²SCAN+rVV10 single point (12 atoms, 120 k-points): 9 s on 16 vCPUs (AMD EPYC).", "r²SCAN+rVV10 relaxation (12 atoms, 30 k-points, 6 steps): 11 s on 16 vCPUs (AMD EPYC).", "r²SCAN+rVV10 single point with band energies (12 atoms, 30 k-points, bands at 89 k-points): 17 s on 16 vCPUs (AMD EPYC).", "r²SCAN+rVV10 single point with band energies (12 atoms, 30 k-points, bands at 20 k-points): 16 s on 4 vCPUs (AMD EPYC).", "r²SCAN+rVV10+SOC single point with band energies, 2 runs (12 atoms, 24 k-points): 15 s (bands at 14 k-points) and 16 s (with a search for the band edges over many further k-points) on 16 vCPUs (AMD EPYC).", "Together these used 23 vCPU-minutes."]}}